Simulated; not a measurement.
{"formula": "Ni3(BO3)2", "space_group": "Pnnm", "property": "a calculation that gave no result", "of": {"calculation": "a search for hops in a learned potential", "settings": {"ion": "Ni", "by": "interstitial"}}, "method": {"name": "a search for hops in a learned potential, for the crystal as relaxed in r²SCAN+U (U = 2.4 eV on Ni)", "program": "UPET 0.3.1, and the DFT code"}, "notes": ["The remaining notes are on the crystal's structure and ground state.", "In our tests on oxides of divalent Mn or Ni, the gap in r²SCAN with a U was mostly too narrow, by up to 1.8 eV.", "r²SCAN+U can choose the wrong magnetic order, or give one to a crystal that really has none."], "structure": {"cell": {"a": 4.467, "b": 5.408, "c": 8.311}, "sites": [["Ni", "2a", 0, 0, 0], ["Ni", "4f", 0, 0.5, 0.1837], ["B", "4g", 0.4577, 0.254, 0], ["O", "4g", 0.2469, 0.6762, 0], ["O", "8h", 0.2007, 0.7019, 0.3598]], "relaxed_in": "r²SCAN+U (U = 2.4 eV on Ni)", "starting_structure": "a measured one from the Crystallography Open Database"}, "ground_state": {"method": "r²SCAN+U", "program": "dft", "energy_above_hull_meV_per_atom": 0, "magnetic_order": "antiferromagnetic"}, "notes_on_the_results": {"notes": ["No barrier is given for interstitial Ni in all three directions, since the search in the learned potential failed to reach the saddle of a hop that may decide the barrier. So DFT had no sound path to calculate. The search ran in the learned potential PET-OMat, in a supercell of 88 atoms that repeats every 8.9 Å, with the crystal's lattice held. The interstitial and its saddles were then relaxed again in a cell of 264 atoms (14.0 Å), whose energies are given. The potential has no notion of charge. The interstitial can rest in several forms. Form A is a pair of Ni atoms 2.69 Å apart that share one Ni1 site. Form B, which is 0.83 eV higher, is at (0.00, 0.00, 0.27), with 6 O at 2.02 to 2.35 Å, 2 B at 2.41 Å and 5 Ni at 2.50 to 2.90 Å. Form C, which is 1.42 eV higher, is a pair of Ni atoms 2.23 Å apart that share one Ni2 site. Energies are counted from the interstitial's lowest form. The interstitial's lowest hops are one from form A to form B, in which 2 atoms move together, by 1.34 and 0.91 Å, with its saddle at 0.95 eV; one from form B to form C, in which 2 atoms move together, by 1.13 and 1.13 Å, at 1.57 eV; one from form A to form B, in which 2 atoms move, but not in step, by 3.55 and 1.34 Å, at 2.28 eV; one from form A to form C, in which 3 atoms move, but not in step, by 2.91, 1.34 and 1.14 Å, at 2.28 eV; one from form B to form C, in which 3 atoms move, but not in step, by 3.37, 2.25 and 1.14 Å, at 2.28 eV. Of 35 candidate hops, 25 were followed to a saddle, and 10 of those proved to be several hops in a row. The search dropped 1 of the 35 beforehand, for lying over about 5 eV halfway or for sliding to another resting place. As the potential relaxes them, without DFT, the hops that it followed to a saddle cross the crystal in all three directions at 2.28 eV, which is at best an upper limit. That figure doesn't count as a value. Halfway along, and roughly relaxed by the potential in the smaller cell, one hop whose saddle wasn't reached lies at 2.41 eV. The search broke down there, so that is no result. Its band had its highest image at 7.99 eV when given up, which is no result either. Every barrier, place, length and energy here, but the perfect crystal's, comes from structures that the learned potential relaxed and DFT didn't. For such a defect a potential can be much farther from DFT than for a simple ion in a salt. Fixed settings of the search for hops, unless a run says otherwise: BFGS relaxes the defect's forms to 0.015 eV/Å or for 150 steps, whichever comes first. Each hop is first relaxed halfway along, in up to 5 of the roomiest ways past the atoms in between. Only hops that may bear on a barrier, and a few more, get a band, by one of those ways. Another way gets one only if its middle lies below that band's top, so a lower way can be missed. A band starts with 5 to 9 images between its ends, and has springs of 1 eV/Å² and the improved tangent. FIRE moves it to 0.3 eV/Å or for 25 steps, and then, with its top image climbing and looser limits for the others, to 0.04 eV/Å or for 80 steps. A band that passes a resting place is split there. A top image that hasn't settled is then moved on its own, by BFGS. A hop is given up if its ends relax to other places, if over 0.12 eV/Å is left on its top image, or if an atom jumps over 2.2 Å between images. In a larger cell BFGS relaxes each form and saddle to 0.01 eV/Å or for 110 steps, with a saddle kept from moving along its unstable mode, or along its band if none is found. It counts as lost there if its fastest atom's distance to one of its 4 nearest neighbours changes by over 0.3 Å. Any band still running 120 minutes into the search is stopped, and so is any relaxation at 180 minutes. Fixed settings of the denser bands in PET-OMat: up to 12 hops that still have no saddle, and may decide the easiest path or the barrier that was asked for, get such bands from two starts, and keep the lower. Those have 7 to 35 images between their ends, whatever number the run has set, and springs of 5 eV/Å². FIRE moves them whole for up to 250 steps, and only then do their top images climb, by BFGS. They are given up 220 minutes into the search, and in this potential the search's other two limits on time are 180 minutes longer than usual. In the supercell the potential has 1.40 eV for the saddle that limits its own easiest path, and on the same structures, with no atom moved, a second potential, MACE-MPA-0, has 1.66 eV."]}, "run_times": {"this_calculation": ["The learned potential PET-OMat, relaxations and nudged elastic bands for an interstitial's hops, then single points of the smaller cell in MACE-MPA-0 (89 atoms, at least 25 paths, minima and saddles relaxed again with 265 atoms): 4.4 h on 16 vCPUs (AMD EPYC)."]}}